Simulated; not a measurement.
{"formula": "Ti4Nb3Al", "space_group": "P4/mmm", "property": "magnetic ground state among collinear orders", "method": {"name": "r²SCAN", "program": "dft", "known_error": "On metals with no moment on V to Ni or in an f shell in our tests, it told rightly whether a magnet has a net moment or is an antiferromagnet in 4 of 7, gave moments to 7 of 18 that have no magnetic order, and made weak magnets' moments several times too large. Its competing phases and elements may have used any of our builds. Put on one zero, their energies agreed within 0.13 meV per atom in nine of ten, but about one magnetic run in fifty ended in another state."}, "notes": ["The moments are spins alone, and a site's is that within a sphere whose radius is about 0.4 of its atom's shortest bond.", "r²SCAN can give a metal moments that are too large, or that the real one lacks, and can choose the wrong order."], "caution": "Some of these results are doubtful; see the notes after them.", "structure": {"cell": {"a": 4.587, "c": 6.551}, "sites": [["Ti", "4i", 0, 0.5, 0.247], ["Nb", "1a", 0, 0, 0], ["Nb", "1b", 0, 0, 0.5], ["Nb", "1c", 0.5, 0.5, 0], ["Al", "1d", 0.5, 0.5, 0.5]], "relaxed_in": "r²SCAN", "starting_structure": "a calculated one from the Alexandria database"}, "values": {"magnetic_order": "antiferromagnetic", "kind_of_order_is_decided_in_this_method": true, "net_moment_μB_per_formula_unit": 0.0, "site_moments_μB": {"Ti": [0.73, -0.73]}, "list_of_orders": [{"order": "the ground state's order (spins opposed in all of the Ti–Ti pairs at 3.21 Å)", "energy_meV_per_magnetic_atom": -18.2}, {"order": "no moments", "energy_meV_per_magnetic_atom": 0}]}, "ground_state": {"method": "r²SCAN", "program": "dft", "energy_above_hull_meV_per_atom": 58}, "notes_on_the_results": {"notes": ["By their coarse meshes of k-points, the list's energies can be several meV off.", "Spins are opposed in all of the Ti–Ti pairs at 3.24 Å and in all at 3.31 Å. The spins form alternating (101) layers, 1.9 Å apart.", "This is the lowest state found from 13 collinear starts. The list's distances and energies, per Ti, are from rougher runs with fewer k-points, on the structure relaxed from parallel spins. With the two compared states relaxed and with the full k-points, this state lies 20 meV per Ti below the state without moments."]}}